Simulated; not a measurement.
{"fragment": "IrCl2", "formula": "IrCl2", "face": "IrSi(011)", "about": "Part of a network of reactions for the thermal atomic layer deposition of IrSi on itself. The slab was cut from the crystal at rev-vdW-DF2's lattice (a = 5.556, b = 3.295, c = 6.265 Å), and is 7.4 Å thick, with its lowest 50% of atoms held and Si outermost. In rev-vdW-DF2 it had the lowest surface energy, by only 1 to 3%, of 38 endings of 9 low-index faces that aren't polar, each in its smallest cell, at chemical potentials midway between those of the film's equilibria with its two neighbouring solids. In rev-vdW-DF2's tests of this slab with Cl, CO and an adatom, a finer k-mesh than the energies' moved an energy of adsorption by up to 0.03 eV (1.6%), and more held layers by 0.07 eV (4.1%), where the percentages are of those energies' mean size.", "method": "Plane-wave PAW DFT. rev-vdW-DF2 made the structures and vibrations, from starts that learned potentials proposed, and r²SCAN+rVV10, optB88-vdW and RPBE are single points on those structures. optB88-vdW is close kin to rev-vdW-DF2, so their agreement shows little, and RPBE has no dispersion, so it binds large fragments too weakly. A star marks what is adsorbed. Each fragment is alone in its cell on a clean face, where a film that grows is crowded and rough. Energies are electronic, with no zero-point energy unless they say so. The slab is Ir48Si48, with its lowest 48 atoms held, in a cell of 1.57 nm² by 25 Å, with a dipole correction. Its k-mesh is 2×2 shifted for structures and 2×2 shifted for energies, which are extrapolated from a Gaussian smearing of 0.2 eV. Each energy had a search for lower electronic states. rev-vdW-DF2's also tested for a magnet, and the other methods have spin only where it found one. Free molecules and solids were relaxed in rev-vdW-DF2 too, in cells and meshes of their own, and each method has one cutoff for them and the slab. Atoms count as bonded within 1.22 times the sum of their covalent radii plus 0.1 Å, and hollows of different stacking aren't told apart. Wavenumbers are with the slab held still, so by the reduced mass the stretch of a bond to one of its atoms is too low, by up to about half where that atom is much the lighter.", "search": "The learned potential PET-MAD relaxed 112 starts, which were made by docking it at random sites. It then tried 64 changes to the lowest. Another learned potential relaxed 144 more starts. DFT relaxed 5 of the proposed structures.", "known_errors": ["Against 9 binding energies of H, O and small molecules on Ru, Rh and Ir, derived from measurements, the mean absolute error was 0.33 eV (29% of the mean size) in rev-vdW-DF2, 0.49 (43%) in r²SCAN+rVV10, 0.33 (29%) in optB88-vdW and 0.29 (25%) in RPBE. In rev-vdW-DF2, all of them were too strong. RPBE's error is mostly that of NH₃ and two alkanes, which it binds too weakly or not at all. In rev-vdW-DF2, 7 differences between them of over 0.2 eV (0.61 on average) were 25% off, and 100% had the right sign. So rev-vdW-DF2 missed our pass mark (0.2 eV and 25%, with differences under 50% off and 85% right in sign). Trends between faces are barely tested. No measured case had a halogen, a precursor or a large ligand, or was on Mo or a compound.", "In all 26 whole reactions that were checked against tabulated enthalpies (of metal halides, carbonyls and RuO₄), all four methods put the way from the gaseous precursor to the film too far uphill, by a mean 1.6 to 1.9 eV a molecule (47% to 57% of the mean size). Their spread doesn't show this error, and how it's shared among the steps is unknown.", "A random 75 early fragments were searched again, about three times as hard and from another seed. In rev-vdW-DF2 that found a state over 0.1 eV lower (3% of a mean formation energy) in 6 of them, by at most 0.8 eV. The larger ones among them had had about 50 to 65 starts on PET-MAD, where later ones have 112."], "first_starts_that_became_something_else_on_PET-MAD": {"IrCl* + Cl*": 12}, "formation_energy_eV": {"reaction": "Ir(solid) + 2 HCl(g) → IrCl2* + H2(g)", "rev-vdW-DF2": -1.04, "r²SCAN+rVV10": -1.19, "optB88-vdW": -1.13, "RPBE": -0.45, "range": "0.74 eV, 78% of their mean size (0.15 eV without RPBE)", "signs": "agree"}, "in_rev-vdW-DF2": {"bonded": "Ir to 4 Ir and 2 Si; Cl to 1 Si (×2)", "bonds_to_the_slab_Å": {"Ir1–Si(s)": [2.4, 2.49], "Ir1–Ir(s)": [2.65, 2.71, 2.72, 3.05], "Cl2–Si(s)": [2.25], "Cl3–Si(s)": [2.36]}, "own_bonds_Å": {"Ir1–Cl2": 2.51, "Ir1–Cl3": 2.52}, "bader_charge_e": -1.35, "bader_charges_e": {"Ir1": -0.23, "Cl2": -0.57, "Cl3": -0.55}, "work_function_eV": {"clean": 4.95, "with_it": 5.09}, "d_band_centre_of_the_bonded_atoms_when_clean_eV": -2.11, "largest_move_of_a_slab_atom_Å": 0.31, "poses_and_their_eV_above_it_on_the_structures_mesh": [["Ir to 4 Ir and 2 Si; Cl to 1 Si (×2)", 0.0], ["Ir to 4 Ir and 2 Si", 0.04], ["Ir to 2 Ir and 2 Si; Cl to 1 Si", 0.16], ["Ir to 2 Ir and 2 Si; Cl to 1 Ir", 0.37], ["Ir to 3 Ir and 2 Si; Cl to 1 Si (×2)", 0.38]], "structure_Å": "Ir1 0.00 0.00 0.83; Cl2 -1.43 1.24 2.48; Cl3 1.89 -0.92 2.21; Si(s) -0.04 0.18 -1.65; Ir(s) 0.61 -2.04 -0.84; Ir(s) 0.13 2.51 -0.90; Ir(s) 2.20 0.60 -0.65; Ir(s) -1.94 -1.04 -0.64; Si(s) -1.86 1.41 0.28; Si(s) 2.89 -1.60 0.18"}, "run_times": ["a search for a fragment's poses with the learned potential PET-MAD (99 atoms): 337 s on 16 vCPUs (AMD EPYC).", "relaxations with a learned potential, and not DFT (99 atoms): 19 s on one shared H100.", "rev-vdW-DF2 relaxation of a slab, 6 runs (96 to 99 atoms): 55 to 684 s each on 16 vCPUs (AMD EPYC, Intel Xeon).", "rev-vdW-DF2 single point on a slab, with a search for lower electronic states, 4 runs (96 to 99 atoms): 29 to 332 s each on 16 vCPUs (AMD EPYC).", "r²SCAN+rVV10 single point on a slab, with a search for lower electronic states, 2 runs (96 to 99 atoms): 116 to 526 s each on 16 vCPUs (AMD EPYC, Intel Xeon).", "optB88-vdW single point on a slab, with a search for lower electronic states, 2 runs (96 to 99 atoms): 31 to 40 s each on 16 vCPUs (AMD EPYC).", "RPBE single point on a slab, with a search for lower electronic states, 2 runs (96 to 99 atoms): 21 to 43 s each on 16 vCPUs (AMD EPYC).", "rev-vdW-DF2 force constants of an adsorbate by finite differences in the DFT code (99 atoms): 316 s on 16 vCPUs (AMD EPYC)."]}